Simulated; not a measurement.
{"formula": "V4Cr3Fe", "space_group": "P4/mmm", "property": "orbital make-up of the electronic states", "method": {"name": "r²SCAN, with Löwdin's projections of the states", "program": "our DFT code", "known_error": "In our tests on 61 crystals, our DFT code and VASP agreed within 0.05 eV on a centre and 1 point on a share nine times in ten, but another choice of orbitals often changes a share by 10 to 60% of itself, and typically moves a centre by 0.1 eV, or by 0.3 for an early metal's d and 0.7 for a metal's p."}, "notes": ["Our DFT code projects the states on free atoms' orbitals, made orthogonal by Löwdin's method, and our own script averages over energy, so counts and shares are approximate.", "A shell's centre is the mean energy of the middle 80% of its filled states, over all its element's atoms, and its marks are the means around their 10% and 90% points. Its count includes its share of the bonds, so a formally empty shell has one too.", "Energies are from the Fermi level, and states are counted down to −12 eV, or −17 for V 3d and Cr 3d. A shell may have gaps between its marks, so its centre is a mean and needn't be a level. Weight in a distant band can pull a mark far out, and the centre too.", "Densities of states are of both spins, and are converged to about 5%, except beside narrow peaks and in dips. Those at the Fermi level are averaged over about 0.1 eV, so beside a steep edge they take in its tail.", "The rest of the states lies in shells that aren't named, such as most elements' outer s, or in no orbital, as between the atoms. Most metals' empty p shells aren't projected on, so their neighbours' counts and shares take in part of that weight.", "The remaining notes are on the crystal's structure and ground state.", "r²SCAN puts the magnetic metals Cr, Fe and Co too low in energy beside many of their compounds, so one that has been made can seem unstable, most of all where that element is among its competing phases.", "r²SCAN can give a metal moments that are too large, or that the real one lacks, and can choose the wrong order."], "values": {"filled_shells": {"V 3d": {"electrons_per_atom": 3.9, "centre_eV": -1.7, "lower_mark_eV": -3.4, "upper_mark_eV": -0.4}, "Cr 3d": {"electrons_per_atom": 5.2, "centre_eV": -1.64, "lower_mark_eV": -3.3, "upper_mark_eV": -0.5}, "Fe 3d": {"electrons_per_atom": 6.8, "centre_eV": -2.5, "lower_mark_eV": -3.7, "upper_mark_eV": -0.9}}, "states_at_the_fermi_level_per_eV_per_atom": 0.61, "mean_states_per_eV_per_atom_in_ranges_from_the_fermi_level": {"−1.5 to 0 eV": 1.54, "−0.3 to 0 eV": 0.86, "0 to 0.3 eV": 0.42, "0 to 1.5 eV": 0.61}, "shares_at_the_fermi_level_percent": {"V 3d": 50, "Cr 3d": 26, "Fe 3d": 8, "the rest": 17}, "states_at_the_fermi_level_per_eV_per_atom_of_its_element": {"V 3d": 0.6, "Cr 3d": 0.42, "Fe 3d": 0.39}}, "structure": {"cell": {"a": 4.147, "c": 5.864}, "sites": [["V", "4i", 0, 0.5, 0.2496], ["Cr", "1a", 0, 0, 0], ["Cr", "1b", 0, 0, 0.5], ["Cr", "1c", 0.5, 0.5, 0], ["Fe", "1d", 0.5, 0.5, 0.5]], "relaxed_in": "r²SCAN", "starting_structure": "a calculated one from the Alexandria database"}, "ground_state": {"method": "r²SCAN", "program": "our DFT code", "energy_above_hull_meV_per_atom": 4, "magnetic_order": "ferrimagnetic"}, "notes_on_the_results": {"notes": ["Within 1.5 eV of the Fermi level the density of states, per eV and atom and averaged over about 0.1 eV, is highest (1.90) at the lower end of that range. Within 1.5 eV of the Fermi level it is lowest (0.36) at +0.25 eV."]}, "run_times": {"this_property": ["Our DFT code, r²SCAN single point with density of states (8 atoms, 486 k-points, 2,816-point k-mesh for the density of states, spin-polarised): 35 s on 16 vCPUs (AMD EPYC)."]}}